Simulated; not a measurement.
{"formula": "Cs5BrCl4", "space_group": "I4/m", "property": "relaxed structure and formation energy", "method": {"name": "r²SCAN+rVV10", "program": "dft"}, "notes": ["A learned potential took the relaxation's first steps, and DFT finished it. No distortion of lower symmetry was looked for, except any that an order of spins or orbitals brings, so the crystal may be unstable against one.", "The hull is built from a list of measured and predicted phases of these elements, in the same method. Most of those were relaxed by a learned potential and then loosely by DFT, which in a few left the potential's cell as it was.", "A label such as Cs1 counts that element's sites, in the structure's order.", "The formation energy is relative to bcc Cs, solid Br₂ and Cl₂ molecules.", "Our list of phases has no other structure of this formula, so none was compared.", "The gap of a halide in r²SCAN+rVV10 is typically 25 to 35% too narrow, by our tests."], "structure": {"cell": {"a": 11.039, "c": 6.992}, "sites": [["Cs", "2a", 0, 0, 0], ["Cs", "8h", 0.1924, 0.3969, 0], ["Br", "2b", 0, 0, 0.5], ["Cl", "8h", 0.1033, 0.7, 0]], "relaxed_in": "r²SCAN+rVV10", "before_relaxation": {"source": "a calculated one from the Alexandria database", "space_group": "I4/m", "cell": {"a": 11.273, "c": 7.139}, "sites": [["Cs", "2a", 0, 0, 0], ["Cs", "8h", 0.1911, 0.3951, 0], ["Br", "2b", 0, 0, 0.5], ["Cl", "8h", 0.1027, 0.6996, 0]]}}, "values": {"formation_energy_eV_per_atom": -2.242, "energy_above_hull_meV_per_atom": 42, "cohesive_energy_eV_per_atom": 3.3, "band_gap_eV": 5.05, "gap_is_direct": true, "least_direct_gap_eV": 5.05, "density_g_per_cm3": 3.45, "volume_Å3_per_atom": 42.6, "magnetic_order": "none", "dimensions_of_bonding": 3, "is_polar": false, "nearest_neighbours_Å": {"Cs–Cl": 3.44, "Cs–Br": 3.5}, "neighbours": {"Cs1": "2 Br at 3.50 Å and 4 Cl at 3.50 Å [CsBr₂Cl₄ octahedron]", "Cs2": "5 Cl at 3.44 to 3.50 Å and 1 Br at 3.58 Å [CsCl₅Br octahedron]", "Br": "6 Cs (2 at 3.50 and 4 at 3.58 Å)", "Cl": "6 Cs at 3.44 to 3.50 Å"}, "lowest_mixture_of_other_formulas": [{"formula": "CsCl", "space_group": "Pm-3m", "share_of_atoms": 0.8, "formation_energy_eV_per_atom": -2.341, "structure_is_from": "the Materials Project"}, {"formula": "CsBr", "space_group": "Pm-3m", "share_of_atoms": 0.2, "formation_energy_eV_per_atom": -2.06, "structure_is_from": "the Materials Project"}], "energy_above_that_mixture_meV_per_atom": 42}, "notes_on_the_results": {"notes": ["The relaxed crystal is itself among the listed phases, one from Alexandria.", "No moments survive from a start with parallel spins.", "The band gap is direct, at Γ. The valence bands are as high at the zone-boundary point k = (1, 0, 0), to within 0.01 eV. Here k is in the reciprocal axes of the conventional cell."], "on_the_method": {"known_error": "On compounds with a large volume per atom in our tests, it missed measured formation enthalpies by 0.06 eV per atom and volumes by 1.7% on average. Its competing phases and elements may have used any of our builds. Put on one zero, their energies agreed within 0.13 meV per atom in nine of ten, but about one magnetic run in fifty ended in another state."}}, "run_times": {"relaxation_and_ground_state": ["The learned potential PET-MAD, first guess at the structure, which DFT may not use (10 atoms): 11 s on 4 vCPUs (AMD EPYC).", "r²SCAN+rVV10 single point (10 atoms, 24 k-points, spin-polarised): 20 s on 4 vCPUs (Intel Xeon).", "r²SCAN+rVV10 relaxation (10 atoms, 24 k-points, 5 steps): 25 s on 4 vCPUs (Intel Xeon).", "r²SCAN+rVV10 relaxation (10 atoms, 96 k-points, 2 steps): 5 s on 16 vCPUs (AMD EPYC).", "r²SCAN+rVV10 single point with band energies (10 atoms, 24 k-points, bands at 37 k-points): 6 s on 16 vCPUs (AMD EPYC).", "r²SCAN+rVV10 single point with band energies (10 atoms, 24 k-points, bands at 6 k-points): 12 s on 4 vCPUs (Intel Xeon).", "Together these used 7.5 vCPU-minutes."]}}